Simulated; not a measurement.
{"formula": "Mn3Pd12Ga", "space_group": "P4/mmm", "property": "magnetocrystalline anisotropy and orbital moments", "method": {"name": "r²SCAN with spin–orbit coupling, in the projected form, by second variation, summed by tetrahedra", "program": "dft", "known_error": "On 20 ferromagnetic metals in our tests, given their measured structures and orders, it had the measured easy direction for 16 and the anisotropy constant within a factor of two for 10, but another order can reverse its sign. r²SCAN has no unique form for spins that can tilt. On 60 random magnets with small cells, in the DFT code but with smearing, older PAW data and coarser k-meshes, the spin–orbit part in its multicollinear form, which we trust less, differed from the projected form's by a median of 21%, and had the other sign for 6. In the projected form, second variation came within 10% of self-consistent runs for 56 of the 58 of those that had both."}, "notes": ["The anisotropy is for 0 K, and includes the dipolar energy. We haven't tested the orbital moments against measurements.", "An element's sites are numbered as they come in the structure.", "The remaining notes are on the crystal's structure and ground state.", "r²SCAN can give a metal moments that are too large, or that the real one lacks, and can choose the wrong order."], "caution": "Some of these results are doubtful; see the notes after them.", "structure": {"cell": {"a": 3.904, "c": 15.531}, "sites": [["Mn", "1a", 0, 0, 0], ["Mn", "2g", 0, 0, 0.2517], ["Pd", "1c", 0.5, 0.5, 0], ["Pd", "1d", 0.5, 0.5, 0.5], ["Pd", "2h", 0.5, 0.5, 0.2506], ["Pd", "4i", 0, 0.5, 0.1254], ["Pd", "4i", 0, 0.5, 0.3768], ["Ga", "1b", 0, 0, 0.5]], "relaxed_in": "r²SCAN", "starting_structure": "a calculated one from the Alexandria database"}, "values": {"anisotropy_constant_MJ_per_m3": 0.039, "anisotropy_energy_meV_per_magnetic_atom": 0.019, "easy_axis": "c", "direction_is_clear_of_the_k_point_error": false, "spin_magnetisation_T": 0.73, "orbital_moments_μB": {"spins along c": {"Mn1": 0.012, "Mn2": 0.013, "Pd1": 0.02, "Pd2": 0.006, "Pd3": 0.015, "Pd4": 0.02, "Pd5": 0.011}, "spins along a": {"Mn1": 0.012, "Mn2": 0.013, "Pd1": 0.024, "Pd2": 0.008, "Pd3": 0.016, "Pd4": 0.019, "Pd5": 0.007}}}, "ground_state": {"method": "r²SCAN", "program": "dft", "energy_above_hull_meV_per_atom": 17, "magnetic_order": "ferromagnetic"}, "notes_on_the_results": {"notes": ["Spin–orbit coupling is added to the collinear state by second variation. In r²SCAN the spin moments within atomic spheres are Mn1 4.19, Mn2 4.18, Pd1 0.27, Pd2 0.09, Pd3 0.22, Pd4 0.25, Pd5 0.14 μB.", "The easy axis comes out as c. Spins at right angles to it, along a, cost 0.0190 meV per magnetic atom more, so K = 0.039 MJ/m³, to within about 0.066 from the k-points and how they are summed. K is too near its error, so which direction is easier isn't settled.", "In meV per magnetic atom, the energy along a less that along c is made of +0.052 from spin–orbit coupling in second variation with smearing, +0.000 from removing the smearing and −0.033 from the dipolar fields between the atoms (without a sample's shape). Half the change in each element's spin–orbit energy is Mn +0.008, Pd +0.042, Ga −0.001. That splits what two elements cause together equally between them, and would add up to the first part if second order were exact.", "Orbital moments are means over a site's atoms, projected on orthogonalised (Löwdin) atomic orbitals, in second variation, and positive where parallel to the atom's spin.", "The anisotropy field 2|K|/M would be 0.132 T and the hardness 0.30, but no field, magnetic hardness or energy product is given as a value, since K's sign isn't settled.", "The dipolar part is summed over the spin density of the run without spin–orbit coupling. It leaves out each atom's field on itself, taking an atom to be all the points that lie nearest to it.", "In its projected form, r²SCAN sees the spin density only along the direction that is being tested, so a tilt of the spins away from that direction has no exchange field.", "The finest k-mesh has 1,600 points. The directions' energies are summed on it by tetrahedra, which have no smearing but converge more slowly with the k-mesh. The density, the spin and orbital moments and the elements' shares have a Gaussian smearing of 0.1 eV. The PAW data and the cutoff, of 528 eV, are the defaults of the DFT code."]}, "run_times": {"this_property": ["r²SCAN single point (16 atoms, 200 k-points, spin-polarised): 26 s on 8 vCPUs (Intel Xeon).", "NumPy and SciPy, dipolar sum over the spin density: 7 s on 8 vCPUs (Intel Xeon).", "r²SCAN single point with force-theorem magnetic anisotropy, continued from the converged state (16 atoms, 200 k-points, 1,600-point k-mesh for the non-self-consistent bands, spin-polarised): 4.5 min on 8 vCPUs (Intel Xeon).", "Together these used 40 vCPU-minutes."]}}